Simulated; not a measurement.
{"formula": "AgIn4Sn", "space_group": "Fddd", "property": "orbital make-up of the electronic states", "method": {"name": "r²SCAN, with Löwdin's projections of the states", "program": "our DFT code", "known_error": "In our tests on 61 crystals, our DFT code and VASP agreed within 0.05 eV on a centre and 1 point on a share nine times in ten, but another choice of orbitals often changes a share by 10 to 60% of itself, and typically moves a centre by 0.1 eV, or by 0.3 for an early metal's d and 0.7 for a metal's p."}, "notes": ["Our DFT code projects the states on free atoms' orbitals, made orthogonal by Löwdin's method, and our own script averages over energy, so counts and shares are approximate.", "A shell's centre is the mean energy of the middle 80% of its filled states, over all its element's atoms, and its marks are the means around their 10% and 90% points. Its count includes its share of the bonds, so a formally empty shell has one too.", "Energies are from the Fermi level, and states are counted down to −12 eV, or −17 for In 5s, In 5p, Sn 5s and Sn 5p. A shell may have gaps between its marks, so its centre is a mean and needn't be a level. Weight in a distant band can pull a mark far out, and the centre too.", "Densities of states are of both spins, and are converged to about 5%, except beside narrow peaks and in dips. Those at the Fermi level are averaged over about 0.1 eV, so beside a steep edge they take in its tail.", "The rest of the states lies in shells that aren't named, such as most elements' outer s, or in no orbital, as between the atoms. Most metals' empty p shells aren't projected on, so their neighbours' counts and shares take in part of that weight.", "These states are calculated without spin–orbit coupling, which would split In 5p and Sn 5p.", "The remaining notes are on the crystal's structure and ground state.", "The crystal's relaxation began in space group C2/c with 12 atoms in the primitive cell, and ended within 0.03 Å of the higher symmetry of space group Fddd.", "r²SCAN puts grey tin, the reference for Sn, about 0.1 eV per atom too far below white tin, the metal (against the real difference in Mehl et al., arXiv:2010.07168). So a metal's formation energy can be about 0.1 eV too high for each Sn atom, as our fit to measured intermetallics also finds, with a wide scatter. That changes its energy above the hull only where elemental Sn is a competing phase."], "values": {"filled_shells": {"Ag 4d": {"electrons_per_atom": 9.8, "centre_eV": -5.0, "lower_mark_eV": -5.7, "upper_mark_eV": -4.1}, "In 5s": {"electrons_per_atom": 1.3, "centre_eV": -4.8, "lower_mark_eV": -8.6, "upper_mark_eV": -1.0}, "In 5p": {"electrons_per_atom": 1.8, "centre_eV": -3.66, "lower_mark_eV": -8.2, "upper_mark_eV": -0.6}, "Sn 5s": {"electrons_per_atom": 1.6, "centre_eV": -6.58, "lower_mark_eV": -9.4, "upper_mark_eV": -1.7}, "Sn 5p": {"electrons_per_atom": 2.4, "centre_eV": -2.97, "lower_mark_eV": -7.0, "upper_mark_eV": -0.5}}, "states_at_the_fermi_level_per_eV_per_atom": 0.43, "mean_states_per_eV_per_atom_in_ranges_from_the_fermi_level": {"−1.5 to 0 eV": 0.42, "−0.3 to 0 eV": 0.43, "0 to 0.3 eV": 0.43, "0 to 1.5 eV": 0.43}, "shares_at_the_fermi_level_percent": {"In 5p": 48, "In 5s": 21, "Sn 5p": 20, "Sn 5s": 3, "Ag 4d": 2, "the rest": 6}, "states_at_the_fermi_level_per_eV_per_atom_of_its_element": {"Ag 4d": 0.056, "In 5s": 0.13, "In 5p": 0.31, "Sn 5s": 0.087, "Sn 5p": 0.5}}, "structure": {"origin_choice": 2, "cell": {"a": 6.177, "b": 11.186, "c": 17.343}, "sites": [["Ag", "8a", 0.125, 0.125, 0.125], ["In", "32h", 0.1247, 0.3633, 0.0349], ["Sn", "8b", 0.125, 0.125, 0.625]], "relaxed_in": "r²SCAN", "starting_structure": "a calculated one from the Alexandria database"}, "ground_state": {"method": "r²SCAN", "program": "our DFT code", "energy_above_hull_meV_per_atom": 92, "magnetic_order": "none"}, "notes_on_the_results": {"notes": ["Within 1.5 eV of the Fermi level the density of states, per eV and atom and averaged over about 0.1 eV, is highest (0.47) at −0.45 eV. Within 1.5 eV of the Fermi level it is lowest (0.37) at the lower end of that range."]}, "run_times": {"this_property": ["Our DFT code, r²SCAN single point with density of states (12 atoms, 196 k-points, 1,352-point k-mesh for the density of states): 78 s on 16 vCPUs (AMD EPYC)."]}}